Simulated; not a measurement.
{"material": "amorphous SiO₂/largely crystalline HfO₂ with an oxide layer of 75% Be and 25% Sr", "family": "dipole layers between amorphous silica and largely crystalline hafnia", "design": {"dopant": "Be", "codopant": "Sr", "share": 25}, "added_cations_1e14_per_cm2": {"Be": 5.44, "Sr": 1.81}, "method": "Learned potentials made this structure. NEP89 quenched the two films, and PET-MAD relaxed them, and then, with every mass set to 25 u, melted the middle of the stack at 5000 K, held it at 3200 K for 4.5 ps, cooled it to 1400 K in 9 ps and then to 100 K, and relaxed it. r²SCAN at 500 eV (PAW, Γ point, dipole correction) then relaxed it for up to 12 steps, towards 0.12 eV/Å. Atoms tagged 0 stayed where the potentials put them, and those tagged 2 moved as one body. The undoped stacks' and crystalline oxides' values were calculated beforehand in the DFT code, with the same PAW files. A threshold shift is the vacuum step of a blank, which is the same stack with a layer of HfO₂, less this stack's.", "check_against_measurements": "This method missed its check: for six elements, differences between mean shifts were 0.32 V off, where 0.25 was allowed and predicting no change gives 0.44. That supports a large change's direction, and not its size. The other quantities are unchecked. No measured shift was compared for Be. Measured with Sr alone, in other stacks: the most negative of five caps of unknown dose (Kirsch et al., Applied Physics Letters, 2008), whose shifts were 0.25 to 0.6 V in size (Sivasubramani et al., VLSI Symposium 2007).", "limits": "There is no silicon channel, gate metal or fixed charge, and the layer was put at the interface by hand. The potentials have no explicit long-range electrostatics. PET-MAD's energies favour large dipoles more than r²SCAN's do, so it probably exaggerates differences between layers. The slab's free faces can set its gap. The melt's height is fixed by an assumed volume for each oxide, which the added thickness mostly repeats.", "note": "This is one small glass. Its step scatters from glass to glass by 0.6 to 1.2 V, depending on the layer, so only the mean of many is a prediction. A state's shares are as the DFT code divides it among the atoms, and another division would give other shares.", "zero_of_the_shifts": "The blank only adds HfO₂ to HfO₂, which should shift nothing, yet its vacuum step lies 0.26 ± 0.05 V from that of the stack with no layer, for an unknown cause. So the zero of these shifts is unsure by about that much, and those from the blank were mostly more negative than the measured ones.", "threshold_shift_of_all_cells_V": {"mean": -0.321, "standard_error": 0.072, "cells": 128, "mean_from_the_stack_with_no_layer": -0.056}, "r2SCAN": {"vacuum_step_hafnia_less_silica_eV": -0.118, "slab_gap_eV": 4.258, "highest_filled_state_shares": {"O": 0.95, "Si": 0.0, "Hf": 0.05, "Be": 0.0, "Sr": 0.0}, "lowest_empty_state_shares": {"O": 0.64, "Si": 0.24, "Hf": 0.08, "Be": 0.01, "Sr": 0.03}, "threshold_shift_V": -1.736, "largest_force_left_eV_per_angstrom": 0.089, "dopants": {"Be": {"effective_coordination_number": 3.33, "oxygen_bond_angstrom": 1.59, "share_of_its_oxygens_on_Si": 0.5, "share_of_its_oxygens_on_Hf": 0.62}, "Sr": {"effective_coordination_number": 5.81, "oxygen_bond_angstrom": 2.602, "share_of_its_oxygens_on_Si": 0.82, "share_of_its_oxygens_on_Hf": 0.36}}, "Si_O_Si_bridges": 40, "oxygens_on_one_Si": 16, "O_O_bonds": 0}, "structure_from_the_learned_potentials": {"cell_angstrom": [10.5, 10.5, 28.0], "elements": "O O O O O O O O O O Si O O Si O Si O Si Si Si O O Si O Si Si O O O O O O O O O Si Si Si Si O O O O Si Si Si Si O O O O O O Si O Si Si Si O Si Si O O O Si O O O O O O O Hf O O Hf O O O Hf Hf O Hf O Hf Hf Hf Hf O Hf O O Hf O O O Hf Hf Hf O O O O O O O O O O O O Hf Hf O Hf Hf O O O Hf O O Hf O O O O O Hf O O O O O O Hf O O Hf O O O O Hf Be Be O Sr Sr Be Be O O O O O O Be O Be", "tags": "0000001010011001100101110011100000010111111100110101001010111010101111111112112222111122112121221122222111122212112212111111212121221221221122221111111111111111", "positions_angstrom": [[5.554, 1.892, 6.325], [6.562, 4.452, 5.817], [10.26, 9.547, 7.762], [0.335, 1.472, 8.881], [4.855, 10.169, 7.69], [3.696, 0.195, 5.349], [9.737, 0.659, 12.604], [0.95, 10.071, 5.436], [3.617, 6.922, 14.471], [6.982, 8.707, 7.79], [5.445, 3.518, 6.619], [5.09, 8.757, 12.563], [4.886, 0.744, 11.746], [2.313, 3.588, 6.253], [0.058, 5.784, 8.028], [3.373, 7.583, 9.527], [2.967, 4.485, 12.318], [0.138, 5.9, 6.414], [1.889, 1.726, 8.485], [4.598, 8.302, 18.172], [4.656, 7.613, 8.595], [1.959, 7.307, 8.809], [4.395, 4.37, 13.174], [8.098, 3.851, 9.694], [2.177, 0.62, 5.809], [10.296, 10.442, 9.091], [7.88, 2.033, 11.431], [2.267, 10.141, 12.274], [9.991, 3.716, 11.749], [8.821, 9.131, 5.732], [3.919, 3.954, 6.161], [5.776, 3.847, 8.209], [0.394, 7.495, 6.064], [2.238, 0.575, 7.417], [6.264, 9.827, 5.549], [4.87, 1.585, 13.18], [7.304, 8.705, 6.177], [5.768, 9.898, 11.58], [0.693, 6.414, 9.362], [1.406, 5.193, 14.804], [8.977, 0.008, 10.036], [6.368, 5.69, 10.234], [5.907, 9.472, 10.036], [2.501, 5.824, 11.491], [7.601, 5.665, 6.259], [6.919, 4.729, 9.013], [8.516, 0.556, 11.557], [5.291, 3.111, 12.779], [7.612, 5.646, 7.882], [3.696, 6.407, 10.57], [9.173, 5.46, 5.813], [0.834, 9.704, 10.173], [2.057, 3.175, 7.8], [10.387, 9.056, 6.22], [3.32, 9.091, 10.138], [5.102, 0.3, 6.205], [6.623, 5.839, 11.855], [5.566, 8.991, 8.555], [1.333, 5.34, 10.436], [2.348, 10.24, 10.684], [8.494, 3.524, 11.258], [7.103, 7.134, 5.722], [5.252, 5.634, 12.684], [1.957, 2.213, 5.386], [2.935, 5.652, 15.185], [1.336, 4.87, 5.903], [7.25, 7.166, 12.544], [7.722, 4.671, 12.178], [1.983, 7.059, 12.372], [10.165, 7.282, 10.238], [2.562, 1.219, 9.945], [7.323, 10.065, 12.054], [4.754, 2.633, 17.115], [9.212, 9.025, 15.288], [8.374, 6.925, 19.009], [1.26, 7.121, 21.119], [0.001, 6.477, 16.686], [1.101, 4.256, 18.652], [8.26, 5.756, 22.595], [10.01, 4.456, 22.224], [4.762, 1.872, 21.122], [4.762, 5.753, 22.591], [10.021, 5.63, 18.524], [8.275, 4.447, 18.458], [1.264, 2.521, 17.314], [10.472, 9.82, 14.053], [6.508, 9.705, 22.221], [6.513, 4.46, 22.222], [9.906, 1.447, 16.955], [6.355, 0.25, 18.538], [6.508, 8.232, 20.829], [1.371, 6.829, 18.882], [1.259, 1.87, 21.123], [0.455, 9.286, 17.845], [1.259, 8.561, 22.644], [8.258, 0.503, 22.598], [7.691, 8.276, 16.293], [9.836, 0.199, 18.524], [10.008, 9.707, 22.222], [3.011, 2.982, 20.837], [10.01, 2.982, 20.836], [8.257, 8.562, 22.641], [4.763, 3.313, 22.648], [2.831, 6.19, 16.74], [4.998, 9.474, 19.169], [5.104, 4.561, 18.037], [2.97, 3.635, 17.229], [4.756, 0.503, 22.594], [10.01, 8.232, 20.832], [3.01, 8.234, 20.832], [5.875, 0.909, 14.193], [8.259, 7.12, 21.116], [2.983, 5.234, 18.546], [2.997, 1.272, 16.537], [4.759, 7.121, 21.117], [3.011, 4.456, 22.224], [1.016, 1.523, 18.947], [1.261, 5.752, 22.592], [5.36, 0.191, 16.717], [6.691, 5.908, 18.229], [8.018, 9.714, 17.841], [7.646, 6.291, 16.494], [3.06, 8.559, 13.573], [3.982, 4.438, 14.766], [8.261, 3.313, 22.648], [5.946, 7.823, 17.405], [10.007, 5.704, 20.636], [8.149, 1.611, 18.907], [8.26, 1.87, 21.123], [5.036, 1.838, 18.864], [1.259, 3.31, 22.651], [3.002, 0.455, 20.637], [6.693, 2.731, 16.512], [3.01, 5.705, 20.637], [10.006, 0.454, 20.638], [1.447, 7.935, 16.935], [4.76, 8.561, 22.645], [6.507, 0.455, 20.637], [8.45, 2.877, 17.274], [1.462, 8.537, 14.915], [1.257, 0.502, 22.596], [6.512, 5.705, 20.634], [6.513, 2.983, 20.834], [3.008, 9.708, 22.222], [0.33, 5.178, 15.905], [0.018, 8.519, 11.064], [10.229, 8.566, 12.513], [1.212, 2.324, 12.682], [9.849, 6.196, 12.678], [2.713, 0.924, 14.891], [3.764, 10.306, 16.519], [4.414, 6.889, 18.982], [3.342, 8.862, 17.286], [3.76, 9.959, 14.902], [3.376, 1.821, 13.763], [10.19, 3.91, 16.519], [6.421, 8.801, 14.822], [5.523, 10.215, 15.084], [1.15, 0.85, 14.664], [6.372, 8.178, 13.385]]}, "structure_after_r2SCAN": {"cell_angstrom": [10.5, 10.5, 28.0], "elements": "O O O O O O O O O O Si O O Si O Si O Si Si Si O O Si O Si Si O O O O O O O O O Si Si Si Si O O O O Si Si Si Si O O O O O O Si O Si Si Si O Si Si O O O Si O O O O O O O Hf O O Hf O O O Hf Hf O Hf O Hf Hf Hf Hf O Hf O O Hf O O O Hf Hf Hf O O O O O O O O O O O O Hf Hf O Hf Hf O O O Hf O O Hf O O O O O Hf O O O O O O Hf O O Hf O O O O Hf Be Be O Sr Sr Be Be O O O O O O Be O Be", "tags": "0000001010011001100101110011100000010111111100110101001010111010101111111112112222111122112121221122222111122212112212111111212121221221221122221111111111111111", "positions_angstrom": [[5.554, 1.892, 6.325], [6.562, 4.452, 5.817], [10.26, 9.547, 7.762], [0.335, 1.472, 8.881], [4.855, 10.169, 7.69], [3.696, 0.195, 5.349], [9.653, 0.667, 12.723], [0.95, 10.071, 5.436], [3.43, 6.681, 14.271], [6.982, 8.707, 7.79], [5.445, 3.518, 6.619], [5.057, 8.637, 12.439], [4.795, 0.638, 11.659], [2.313, 3.588, 6.253], [0.058, 5.784, 8.028], [3.374, 7.588, 9.529], [3.01, 4.397, 12.198], [0.138, 5.9, 6.414], [1.889, 1.726, 8.485], [4.418, 7.88, 17.898], [4.656, 7.613, 8.595], [1.97, 7.303, 8.8], [4.424, 4.252, 13.064], [8.106, 3.849, 9.668], [2.177, 0.62, 5.809], [10.296, 10.442, 9.091], [7.907, 2.02, 11.396], [2.221, 10.053, 12.256], [10.015, 3.73, 11.7], [8.821, 9.131, 5.732], [3.919, 3.954, 6.161], [5.776, 3.847, 8.209], [0.394, 7.495, 6.064], [2.238, 0.575, 7.417], [6.264, 9.827, 5.549], [4.796, 1.454, 13.099], [7.304, 8.705, 6.177], [5.748, 9.834, 11.546], [0.719, 6.383, 9.347], [1.359, 4.79, 14.513], [9.008, -0.011, 10.079], [6.338, 5.662, 10.216], [5.96, 9.46, 10.008], [2.464, 5.715, 11.394], [7.601, 5.665, 6.259], [6.919, 4.729, 9.013], [8.504, 0.536, 11.587], [5.266, 2.96, 12.677], [7.612, 5.646, 7.882], [3.687, 6.439, 10.611], [9.173, 5.46, 5.813], [0.856, 9.69, 10.133], [2.057, 3.175, 7.8], [10.387, 9.056, 6.22], [3.333, 9.098, 10.129], [5.102, 0.3, 6.205], [6.639, 5.773, 11.818], [5.566, 8.991, 8.555], [1.403, 5.214, 10.266], [2.356, 10.251, 10.677], [8.524, 3.508, 11.217], [7.103, 7.134, 5.722], [5.301, 5.529, 12.677], [1.957, 2.213, 5.386], [2.833, 5.362, 14.974], [1.336, 4.87, 5.903], [7.263, 7.115, 12.452], [7.73, 4.618, 12.152], [1.796, 6.902, 12.249], [10.206, 7.233, 10.253], [2.578, 1.211, 9.921], [7.288, 10.055, 12.045], [4.569, 2.344, 16.906], [9.075, 8.573, 15.046], [8.128, 6.544, 18.695], [1.04, 6.74, 20.828], [-0.113, 6.021, 16.342], [0.824, 3.929, 18.32], [8.039, 5.375, 22.304], [9.79, 4.075, 21.932], [4.542, 1.491, 20.831], [4.542, 5.372, 22.3], [9.863, 5.297, 18.257], [8.183, 4.058, 18.057], [1.115, 1.911, 16.774], [10.319, 9.724, 14.097], [6.288, 9.324, 21.93], [6.292, 4.079, 21.931], [9.59, 0.884, 16.54], [6.18, -0.112, 18.294], [6.288, 7.852, 20.538], [1.154, 6.493, 18.605], [1.039, 1.49, 20.832], [0.196, 8.859, 17.558], [1.038, 8.18, 22.353], [8.037, 0.122, 22.307], [7.536, 7.883, 16.118], [9.617, -0.187, 18.246], [9.787, 9.326, 21.931], [2.79, 2.601, 20.546], [9.79, 2.602, 20.544], [8.036, 8.181, 22.35], [4.543, 2.932, 22.357], [2.651, 5.846, 16.515], [4.835, 9.07, 18.865], [4.834, 4.195, 17.813], [2.693, 3.236, 16.91], [4.536, 0.122, 22.302], [9.79, 7.851, 20.541], [2.789, 7.853, 20.54], [5.792, 0.712, 14.076], [8.039, 6.74, 20.825], [2.715, 4.822, 18.285], [2.984, 0.873, 16.414], [4.538, 6.74, 20.826], [2.791, 4.075, 21.933], [0.749, 1.127, 18.529], [1.04, 5.371, 22.301], [5.27, -0.212, 16.491], [6.543, 5.453, 17.9], [7.812, 9.286, 17.641], [7.478, 5.892, 16.163], [2.938, 8.368, 13.402], [3.996, 4.245, 14.646], [8.04, 2.932, 22.357], [5.742, 7.34, 17.126], [9.787, 5.323, 20.345], [7.967, 1.256, 18.591], [8.04, 1.489, 20.832], [4.85, 1.474, 18.612], [1.039, 2.929, 22.36], [2.782, 0.074, 20.346], [6.502, 2.446, 16.27], [2.79, 5.324, 20.346], [9.785, 0.073, 20.347], [1.276, 7.567, 16.685], [4.539, 8.18, 22.354], [6.287, 0.074, 20.346], [8.312, 2.464, 16.891], [1.331, 8.395, 14.732], [1.036, 0.121, 22.305], [6.291, 5.324, 20.343], [6.292, 2.602, 20.543], [2.788, 9.327, 21.931], [0.252, 4.691, 15.618], [0.043, 8.506, 11.019], [10.2, 8.634, 12.455], [1.069, 2.496, 12.97], [9.774, 6.286, 12.783], [2.72, 0.652, 14.772], [3.687, 9.921, 16.33], [4.134, 6.514, 18.717], [3.185, 8.48, 16.993], [3.655, 9.73, 14.7], [3.316, 1.676, 13.722], [10.104, 3.338, 15.969], [6.314, 8.579, 14.686], [5.466, 9.966, 14.918], [1.101, 0.795, 14.825], [6.307, 8.047, 13.252]]}, "run_times": ["melt and quench of 2 cells with the learned potential PET-MAD, 64 runs (160 atoms): 2,404 to 5,234 s each on 4 vCPUs (AMD EPYC, Intel Xeon).", "r²SCAN relaxation, 128 runs (160 atoms): 104 to 851 s each on 16 vCPUs (AMD EPYC, Intel Xeon).", "HSE06 single point, 4 runs (160 atoms): 372 to 573 s each on 16 vCPUs (AMD EPYC, Intel Xeon)."]}